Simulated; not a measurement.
{"formula": "C12H12BN8Tl", "space_group": "P-1", "property": "surface energy and band edges", "of": {"face": "(1 0 0)", "termination": "Tl, with H at 0.13 Å beneath it as cut"}, "method": {"name": "r²SCAN+rVV10 on a slab, with HSE06 for the band edges that are marked so", "program": "dft", "known_error": "In our tests on ten faces, ionisation energies were on average 0.4 eV off in HSE06 and 0.8 in r²SCAN, and up to 1.1 and 1.7 too low (MgO), and seven faces' affinities 0.3 and 0.4 eV off on average, and up to 0.9 and 1.2; the surface energy is untested."}, "notes": ["The band edges are the crystal's own, and leave out the face's states in the gap.", "Layers, chains or molecules can stay where the learned potential left them, with forces under the limit, so the outer atoms' moves are unsure.", "The cut breaks 4.5 Tl–N (2.60 to 2.70 Å) bonds per nm², for the two new faces together.", "The slab is bare and stoichiometric. A learned potential (PET-OMat) chose its cut and starting positions, from which r²SCAN+rVV10 relaxed it, with its middle held. A reconstruction may have been missed.", "The remaining notes are on the crystal's structure and ground state.", "The gap in r²SCAN+rVV10 is typically 20 to 30% too narrow, by our tests.", "With spin–orbit coupling a gap in r²SCAN+rVV10 is usually too narrow, so it needn't be nearer the real one than the gap without."], "caution": "Some of these results are doubtful; see the notes after them.", "values": {"surface_energy_J_per_m2": 0.28, "ionisation_energy_eV": 5.38, "electron_affinity_eV": 0.95, "ionisation_energy_hse06_eV": 5.73, "electron_affinity_hse06_eV": 0.53, "gap_at_face_eV": 3.91, "empty_surface_states_below_conduction_bottom_eV": 0.53, "tensile_surface_stress_averaged_over_directions_N_per_m": 0.2, "outer_atoms_move_out_from_slab_middle_A": {"Tl": 0.58}}, "structure": {"cell": {"a": 8.27, "b": 8.737, "c": 10.159, "alpha": 92.44, "beta": 100.66, "gamma": 104.99}, "sites": [["Tl", "2i", 0.0367, 0.3221, 0.1241], ["B", "2i", 0.3998, 0.2877, 0.7227], ["C", "2i", 0.1597, 0.6939, 0.3157], ["C", "2i", 0.1997, 0.0326, 0.7872], ["C", "2i", 0.2026, 0.3025, 0.4944], ["C", "2i", 0.2003, 0.0903, 0.3792], ["C", "2i", 0.2511, 0.4855, 0.8076], ["C", "2i", 0.2511, 0.0727, 1.0027], ["C", "2i", 0.3045, 0.0956, 0.5017], ["C", "2i", 0.3035, 0.7464, 0.1608], ["C", "2i", 0.3195, 0.6789, 0.3661], ["C", "2i", 0.3502, 0.2024, 0.9572], ["C", "2i", 0.3834, 0.7071, 0.7459], ["C", "2i", 0.4676, 0.5975, 0.7178], ["N", "2i", 0.1371, 0.2214, 0.3753], ["N", "2i", 0.1569, 0.967, 0.8949], ["N", "2i", 0.1503, 0.7368, 0.1864], ["N", "2i", 0.2476, 0.6356, 0.8025], ["N", "2i", 0.3056, 0.2319, 0.5759], ["N", "2i", 0.3168, 0.1761, 0.8189], ["N", "2i", 0.3824, 0.4554, 0.7581], ["N", "2i", 0.4121, 0.7129, 0.2664], ["H", "2i", 0.0535, 0.6806, 0.366], ["H", "2i", 0.1475, 0.9797, 0.6853], ["H", "2i", 0.1594, 0.3948, 0.8449], ["H", "2i", 0.1649, -0.0004, 0.2958], ["H", "2i", 0.1806, 0.4139, 0.5252], ["H", "2i", 0.2421, 0.0485, 0.1045], ["H", "2i", 0.3411, 0.7786, 0.0673], ["H", "2i", 0.3756, 0.0149, 0.5423], ["H", "2i", 0.3757, 0.6518, 0.4637], ["H", "2i", 0.4146, 0.8325, 0.7323], ["H", "2i", 0.4383, 0.3099, 1.0101], ["H", "2i", 0.42, 0.3915, 0.3246]], "relaxed_in": "r²SCAN+rVV10", "starting_structure": "a measured one from the Crystallography Open Database", "slab": {"atoms": 204, "thickness_A": 23.5, "surface_cell": {"a": 8.74, "b": 10.16, "gamma": 92.4}}}, "ground_state": {"method": "r²SCAN+rVV10", "program": "dft", "energy_above_hull_meV_per_atom": 178, "magnetic_order": "none"}, "notes_on_the_results": {"notes": ["Relaxing moves H atoms by up to 2.1 Å, so the values are of a face that has rearranged, and may no longer end as it was cut.", "The lowest of the face's empty states lies only 1.47 eV under the vacuum level, and so may reach well outside the face.", "The values leave out spin–orbit coupling, which takes the crystal's gap from 4.44 to 4.31 eV, and can move both band edges.", "Another cut of this face gives 0.17 J/m²."]}, "run_times": {"this_property": ["The learned potential PET-OMat, first guess at the structure, which DFT may not use (68 atoms): 36 s on 4 vCPUs (Intel Xeon).", "The learned potential PET-OMat, screening and relaxations of candidate slabs, 6 runs: from 11 s (at most 128 atoms) to 34 min (at most 200 atoms, 10 faces) on 16 vCPUs (AMD EPYC), summing to 55 min.", "r²SCAN+rVV10 relaxation in a fixed cell, 8 runs (4 k-points, cell with vacuum): from 47 s (136 atoms, 8 steps) to 2.5 min (204 atoms, 17 steps) on 16 vCPUs, summing to 13 min.", "r²SCAN+rVV10 single point, 15 runs: from 10 s (68 atoms, 3×3×3 k-mesh) to 53 s (204 atoms, 9 k-points, cell with vacuum) on 16 vCPUs, summing to 6.9 min.", "r²SCAN+rVV10 single point with band energies, 6 runs: from 7 s (68 atoms, 12 k-points, bands at 1 k-point) to 2.0 min (204 atoms, 6 k-points, bands at 17 k-points, cell with vacuum) on 16 vCPUs, summing to 7.4 min.", "HSE06 single point with band energies (68 atoms, 12 k-points, bands at 3 k-points): 27 s on 32 vCPUs (AMD EPYC).", "HSE06 single point, 4 runs (136 atoms, 4 k-points, cell with vacuum): 1.9 to 3.0 min each on 16 vCPUs, summing to 10 min.", "Together these used 25 vCPU-hours.", "These runs were for 4 cuts of its faces together."]}}